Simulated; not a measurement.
{"formula": "Y3Ag2Ga", "space_group": "P-3m1", "property": "relaxed structure and formation energy", "method": {"name": "r²SCAN", "program": "dft", "known_error": "On alloys and other crystals with few anions or none in our tests, it missed measured formation enthalpies by 0.05 eV per atom and volumes by 1.5% on average. Its competing phases and elements may have used any of our builds. Put on one zero, their energies agreed within 0.13 meV per atom in nine of ten, but about one magnetic run in fifty ended in another state."}, "notes": ["A learned potential took the relaxation's first steps, and DFT finished it. No distortion of lower symmetry was looked for, except any that an order of spins or orbitals brings, so the crystal may be unstable against one.", "The hull is built from a list of measured and predicted phases of these elements, in the same method. Most of those were relaxed by a learned potential and then loosely by DFT, which in a few left the potential's cell as it was.", "In our tests the cohesive energies of 22 transition metals missed by 0.4 eV per atom on average, and a compound carries its elements' errors in proportion.", "The states at the Fermi level are averaged over about 0.1 eV.", "A label such as Y1 counts that element's sites, in the structure's order.", "The formation energy is relative to hcp Y (ferromagnetic in r²SCAN, unlike the real metal; the moments lower that metal by about 40 meV per Y atom), fcc Ag and α-Ga.", "Our list of phases has no other structure of this formula, so none was compared."], "structure": {"cell": {"a": 5.105, "c": 6.266}, "sites": [["Y", "1a", 0, 0, 0], ["Y", "2d", "1/3", "2/3", 0.3368], ["Ag", "2d", "1/3", "2/3", 0.8363], ["Ga", "1b", 0, 0, 0.5]], "relaxed_in": "r²SCAN", "before_relaxation": {"source": "a calculated one from the Alexandria database", "space_group": "P-3m1", "cell": {"a": 5.128, "c": 6.296}, "sites": [["Y", "1a", 0, 0, 0], ["Y", "2d", "1/3", "2/3", 0.3365], ["Ag", "2d", "1/3", "2/3", 0.8308], ["Ga", "1b", 0, 0, 0.5]]}}, "values": {"formation_energy_eV_per_atom": -0.447, "energy_above_hull_meV_per_atom": 23, "cohesive_energy_eV_per_atom": 3.94, "band_gap_eV": 0.0, "states_at_fermi_level_per_eV_per_atom": 0.69, "unenhanced_sommerfeld_coefficient_mJ_per_K2_per_mol_of_atoms": 1.64, "density_g_per_cm3": 6.48, "volume_Å3_per_atom": 23.57, "magnetic_order": "none", "dimensions_of_bonding": 3, "is_polar": false, "nearest_neighbours_Å": {"Y–Ag": 3.12, "Y–Ga": 3.12}, "neighbours": {"Y1": "6 Ag at 3.12 Å, 2 Ga at 3.13 Å and 6 Y at 3.62 Å", "Y2": "3 Ga at 3.12 Å, 5 Ag (1 at 3.13 and 4 at 3.14 Å) and 6 Y (3 at 3.59 and 3 at 3.62 Å)", "Ag": "8 Y (3 at 3.12, 1 at 3.13 and 4 at 3.14 Å) and 3 Ag at 3.59 Å", "Ga": "8 Y (6 at 3.12 and 2 at 3.13 Å) [cube]"}, "shortest_distances_of_other_pairs_Å": {"Ag–Ga": 3.62}, "lowest_mixture_of_other_formulas": [{"formula": "YAg", "space_group": "Pm-3m", "share_of_atoms": 0.667, "formation_energy_eV_per_atom": -0.323, "structure_is_from": "the Materials Project"}, {"formula": "YGa", "space_group": "Cmcm", "share_of_atoms": 0.333, "formation_energy_eV_per_atom": -0.764, "structure_is_from": "the Materials Project"}], "energy_above_that_mixture_meV_per_atom": 23}, "notes_on_the_results": {"notes": ["The relaxed crystal is itself among the listed phases, one from Alexandria.", "No lower state came from starting with parallel or opposed spins."]}, "run_times": {"relaxation_and_ground_state": ["The learned potential PET-MAD, first guess at the structure, which DFT may not use (6 atoms): 11 s on 4 vCPUs (AMD EPYC).", "r²SCAN single point, 10 runs: from 7 s (6 atoms, 288 k-points, light settings) to 21 s (12 atoms, 144 k-points, spin-polarised, light settings) on 4 vCPUs (AMD EPYC), summing to 2.2 min.", "r²SCAN single point (12 atoms, 144 k-points, spin-polarised, light settings): 13 s on 16 vCPUs (AMD EPYC).", "r²SCAN relaxation (6 atoms, 288 k-points, 5 steps): 13 s on 4 vCPUs (AMD EPYC).", "r²SCAN single point with band energies (6 atoms, 448 k-points, bands at 195 k-points): 19 s on 4 vCPUs (AMD EPYC).", "Together these used 15 vCPU-minutes."]}}